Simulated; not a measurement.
{"formula": "Rb2LiAsO4", "space_group": "Cmc2_1", "property": "shifts of the vibrations at Γ with pressure", "method": {"name": "harmonic modes at Γ, from force constants by perturbation theory in r²SCAN, in cells with 2% less and more volume, with the shape and atoms relaxed", "program": "The DFT code, with our own scripts for the modes and their slopes", "known_error": "In our tests on 14 insulators without moments, half of 62 measured slopes, all under 10 cm⁻¹ per GPa, were met within 0.4, and nine in ten within 1.1."}, "notes": ["A Grüneisen parameter is −d ln ν/d ln V, and a slope is that times the frequency over the bulk modulus, both at zero pressure and 0 K.", "Under 50 cm⁻¹ neither a Grüneisen parameter nor a slope counts as a value, since a small error in the forces can change them much.", "In our tests, two codes' Grüneisen parameters differed by up to 0.15 for lines above 170 cm⁻¹, and mostly by up to 0.4 for those from 90 to 150, and none under 90 was compared. For a line near 90 cm⁻¹ that pressure softens fast, they were −5.9 and −4.4.", "Polar modes are taken at their transverse frequencies.", "The remaining notes are on the crystal's structure and ground state.", "The gap in r²SCAN is typically 20 to 30% too narrow, by our tests."], "values": {"highest_mode_slope_cm-1_per_GPa": 8.6, "highest_mode_gruneisen_parameter": 0.38, "least_gruneisen_parameter_of_modes_from_50_cm-1": 0.13, "modes": [{"frequency_cm-1": 50, "symmetry": "A2", "allowed_in": "Raman", "gruneisen_parameter": null, "slope_cm-1_per_GPa": null, "kinetic_energy_and_motion": "Rb 75%, O 23%"}, {"frequency_cm-1": 61, "symmetry": "A1", "allowed_in": "Raman and infrared", "gruneisen_parameter": 2.9, "slope_cm-1_per_GPa": 4.6, "kinetic_energy_and_motion": "Rb 88%"}, {"frequency_cm-1": 65, "symmetry": "A2", "allowed_in": "Raman", "gruneisen_parameter": 2.5, "slope_cm-1_per_GPa": 4.2, "kinetic_energy_and_motion": "O 43%, Rb 30%, As 23%"}, {"frequency_cm-1": 72, "symmetry": "B2", "allowed_in": "Raman and infrared", "gruneisen_parameter": 2.3, "slope_cm-1_per_GPa": 4.4, "kinetic_energy_and_motion": "Rb 97%"}, {"frequency_cm-1": 75, "symmetry": "A1", "allowed_in": "Raman and infrared", "gruneisen_parameter": 2.7, "slope_cm-1_per_GPa": 5.2, "kinetic_energy_and_motion": "Rb 98%"}, {"frequency_cm-1": 86, "symmetry": "A1", "allowed_in": "Raman and infrared", "gruneisen_parameter": 2.5, "slope_cm-1_per_GPa": 5.6, "kinetic_energy_and_motion": "Rb 97%"}, {"frequency_cm-1": 89, "symmetry": "A2", "allowed_in": "Raman", "gruneisen_parameter": 2.1, "slope_cm-1_per_GPa": 5.0, "kinetic_energy_and_motion": "Rb 67%, O 26%"}, {"frequency_cm-1": 90, "symmetry": "B1", "allowed_in": "Raman and infrared", "gruneisen_parameter": 1.3, "slope_cm-1_per_GPa": 3.0, "kinetic_energy_and_motion": "Rb 66%, O 23%"}, {"frequency_cm-1": 93, "symmetry": "B1", "allowed_in": "Raman and infrared", "gruneisen_parameter": 2.4, "slope_cm-1_per_GPa": 5.8, "kinetic_energy_and_motion": "Rb 51%, O 34%"}, {"frequency_cm-1": 93, "symmetry": "B2", "allowed_in": "Raman and infrared", "gruneisen_parameter": 2.2, "slope_cm-1_per_GPa": 5.3, "kinetic_energy_and_motion": "Rb 94%"}, {"frequency_cm-1": 94, "symmetry": "B2", "allowed_in": "Raman and infrared", "gruneisen_parameter": 3.7, "slope_cm-1_per_GPa": 9.0, "kinetic_energy_and_motion": "Rb 48%, O 28%, As 23%"}, {"frequency_cm-1": 100, "symmetry": "B2", "allowed_in": "Raman and infrared", "gruneisen_parameter": 1.7, "slope_cm-1_per_GPa": 4.3, "kinetic_energy_and_motion": "Rb 96%"}, {"frequency_cm-1": 105, "symmetry": "B1", "allowed_in": "Raman and infrared", "gruneisen_parameter": 2.3, "slope_cm-1_per_GPa": 6.2, "kinetic_energy_and_motion": "O 80%, Rb 17%; turns AsO₄ groups"}, {"frequency_cm-1": 107, "symmetry": "A1", "allowed_in": "Raman and infrared", "gruneisen_parameter": 3.3, "slope_cm-1_per_GPa": 9.1, "kinetic_energy_and_motion": "Rb 50%, As 26%, O 22%"}, {"frequency_cm-1": 114, "symmetry": "A1", "allowed_in": "Raman and infrared", "gruneisen_parameter": 1.9, "slope_cm-1_per_GPa": 5.8, "kinetic_energy_and_motion": "O 47%, As 45%; shifts AsO₄ groups"}, {"frequency_cm-1": 126, "symmetry": "A2", "allowed_in": "Raman", "gruneisen_parameter": 1.7, "slope_cm-1_per_GPa": 5.5, "kinetic_energy_and_motion": "O 64%, Rb 24%"}, {"frequency_cm-1": 132, "symmetry": "B1", "allowed_in": "Raman and infrared", "gruneisen_parameter": 1.4, "slope_cm-1_per_GPa": 4.8, "kinetic_energy_and_motion": "O 84%; turns AsO₄ groups"}, {"frequency_cm-1": 150, "symmetry": "A2", "allowed_in": "Raman", "gruneisen_parameter": 0.8, "slope_cm-1_per_GPa": 3.1, "kinetic_energy_and_motion": "O 78%, As 16%; turns AsO₄ groups"}, {"frequency_cm-1": 150, "symmetry": "B2", "allowed_in": "Raman and infrared", "gruneisen_parameter": 1.5, "slope_cm-1_per_GPa": 6.0, "kinetic_energy_and_motion": "As 54%, O 40%; shifts AsO₄ groups"}, {"frequency_cm-1": 174, "symmetry": "A1", "allowed_in": "Raman and infrared", "gruneisen_parameter": 1.5, "slope_cm-1_per_GPa": 6.8, "kinetic_energy_and_motion": "O 84%; turns AsO₄ groups"}, {"frequency_cm-1": 199, "symmetry": "B2", "allowed_in": "Raman and infrared", "gruneisen_parameter": 1.59, "slope_cm-1_per_GPa": 8.2, "kinetic_energy_and_motion": "O 92%; turns AsO₄ groups"}, {"frequency_cm-1": 295, "symmetry": "A2", "allowed_in": "Raman", "gruneisen_parameter": 0.18, "slope_cm-1_per_GPa": 1.4, "kinetic_energy_and_motion": "O 94%; bends AsO₄ groups"}, {"frequency_cm-1": 307, "symmetry": "B1", "allowed_in": "Raman and infrared", "gruneisen_parameter": 0.19, "slope_cm-1_per_GPa": 1.5, "kinetic_energy_and_motion": "O 97%; bends AsO₄ groups"}, {"frequency_cm-1": 328, "symmetry": "A1", "allowed_in": "Raman and infrared", "gruneisen_parameter": 0.46, "slope_cm-1_per_GPa": 3.9, "kinetic_energy_and_motion": "O 83%; bends AsO₄ groups"}, {"frequency_cm-1": 329, "symmetry": "B2", "allowed_in": "Raman and infrared", "gruneisen_parameter": 0.65, "slope_cm-1_per_GPa": 5.6, "kinetic_energy_and_motion": "Li 57%, O 30%"}, {"frequency_cm-1": 358, "symmetry": "A1", "allowed_in": "Raman and infrared", "gruneisen_parameter": 0.42, "slope_cm-1_per_GPa": 3.9, "kinetic_energy_and_motion": "Li 69%, O 24%"}, {"frequency_cm-1": 359, "symmetry": "A2", "allowed_in": "Raman", "gruneisen_parameter": 0.45, "slope_cm-1_per_GPa": 4.2, "kinetic_energy_and_motion": "O 79%; bends AsO₄ groups"}, {"frequency_cm-1": 359, "symmetry": "B2", "allowed_in": "Raman and infrared", "gruneisen_parameter": 0.45, "slope_cm-1_per_GPa": 4.2, "kinetic_energy_and_motion": "O 85%; bends AsO₄ groups"}, {"frequency_cm-1": 376, "symmetry": "B1", "allowed_in": "Raman and infrared", "gruneisen_parameter": 0.13, "slope_cm-1_per_GPa": 1.3, "kinetic_energy_and_motion": "O 76%, As 22%; bends AsO₄ groups"}, {"frequency_cm-1": 385, "symmetry": "A1", "allowed_in": "Raman and infrared", "gruneisen_parameter": 0.39, "slope_cm-1_per_GPa": 4.0, "kinetic_energy_and_motion": "O 69%, As 16%; bends AsO₄ groups"}, {"frequency_cm-1": 408, "symmetry": "A1", "allowed_in": "Raman and infrared", "gruneisen_parameter": 0.86, "slope_cm-1_per_GPa": 9.1, "kinetic_energy_and_motion": "O 72%, Li 17%; bends AsO₄ groups"}, {"frequency_cm-1": 413, "symmetry": "B2", "allowed_in": "Raman and infrared", "gruneisen_parameter": 0.44, "slope_cm-1_per_GPa": 4.7, "kinetic_energy_and_motion": "O 50%, Li 39%; bends AsO₄ groups"}, {"frequency_cm-1": 431, "symmetry": "B2", "allowed_in": "Raman and infrared", "gruneisen_parameter": 0.34, "slope_cm-1_per_GPa": 3.8, "kinetic_energy_and_motion": "O 82%, As 17%; bends AsO₄ groups"}, {"frequency_cm-1": 489, "symmetry": "B1", "allowed_in": "Raman and infrared", "gruneisen_parameter": 1.18, "slope_cm-1_per_GPa": 15.0, "kinetic_energy_and_motion": "Li 88%"}, {"frequency_cm-1": 511, "symmetry": "A2", "allowed_in": "Raman", "gruneisen_parameter": 0.98, "slope_cm-1_per_GPa": 13.0, "kinetic_energy_and_motion": "Li 77%"}, {"frequency_cm-1": 515, "symmetry": "B2", "allowed_in": "Raman and infrared", "gruneisen_parameter": 1.15, "slope_cm-1_per_GPa": 15.4, "kinetic_energy_and_motion": "Li 87%"}, {"frequency_cm-1": 529, "symmetry": "A1", "allowed_in": "Raman and infrared", "gruneisen_parameter": 1.05, "slope_cm-1_per_GPa": 14.5, "kinetic_energy_and_motion": "Li 76%"}, {"frequency_cm-1": 780, "symmetry": "A1", "allowed_in": "Raman and infrared", "gruneisen_parameter": 0.34, "slope_cm-1_per_GPa": 6.9, "kinetic_energy_and_motion": "O 80%, As 20%; stretches As–O antisymmetrically"}, {"frequency_cm-1": 787, "symmetry": "B2", "allowed_in": "Raman and infrared", "gruneisen_parameter": 0.33, "slope_cm-1_per_GPa": 6.8, "kinetic_energy_and_motion": "O 81%, As 18%; stretches As–O antisymmetrically"}, {"frequency_cm-1": 795, "symmetry": "A1", "allowed_in": "Raman and infrared", "gruneisen_parameter": 0.31, "slope_cm-1_per_GPa": 6.4, "kinetic_energy_and_motion": "O 87%; stretches As–O"}, {"frequency_cm-1": 807, "symmetry": "B2", "allowed_in": "Raman and infrared", "gruneisen_parameter": 0.29, "slope_cm-1_per_GPa": 6.0, "kinetic_energy_and_motion": "O 89%; stretches As–O"}, {"frequency_cm-1": 819, "symmetry": "B1", "allowed_in": "Raman and infrared", "gruneisen_parameter": 0.38, "slope_cm-1_per_GPa": 8.1, "kinetic_energy_and_motion": "O 80%, As 19%; stretches As–O antisymmetrically"}, {"frequency_cm-1": 820, "symmetry": "A2", "allowed_in": "Raman", "gruneisen_parameter": 0.37, "slope_cm-1_per_GPa": 7.9, "kinetic_energy_and_motion": "O 80%, As 20%; stretches As–O antisymmetrically"}, {"frequency_cm-1": 834, "symmetry": "A1", "allowed_in": "Raman and infrared", "gruneisen_parameter": 0.38, "slope_cm-1_per_GPa": 8.1, "kinetic_energy_and_motion": "O 92%; stretches As–O"}, {"frequency_cm-1": 862, "symmetry": "B2", "allowed_in": "Raman and infrared", "gruneisen_parameter": 0.38, "slope_cm-1_per_GPa": 8.6, "kinetic_energy_and_motion": "O 84%; stretches As–O"}], "bulk_modulus_GPa": 39, "percent_change_of_axes_for_1_percent_of_volume": {"a": 0.26, "b": 0.46, "c": 0.28}}, "structure": {"cell": {"a": 5.803, "b": 11.713, "c": 7.876}, "sites": [["Rb", "4a", 0, 0.0583, 0], ["Rb", "4a", 0, 0.3962, 0.1483], ["Li", "4a", 0, 0.2039, 0.4192], ["As", "4a", 0, 0.3103, 0.7055], ["O", "4a", 0, 0.1666, 0.6732], ["O", "4a", 0, 0.3665, 0.5062], ["O", "8b", 0.2373, 0.355, 0.8107]], "relaxed_in": "r²SCAN", "starting_structure": "a measured one from the Crystallography Open Database"}, "ground_state": {"method": "r²SCAN", "program": "dft", "energy_above_hull_meV_per_atom": 0, "magnetic_order": "none"}, "notes_on_the_results": {"notes": ["A separate calculation of its harmonic spectrum, by frozen waves, found no imaginary mode at its own wavevectors."]}, "run_times": {"this_property": ["r²SCAN relaxation in a fixed cell, 8 runs (16 atoms, 160 k-points): from 18 s (2 steps) to 35 s (5 steps) on 16 vCPUs (AMD EPYC), summing to 3.3 min.", "r²SCAN DFPT Γ-point phonons with their ground state, 3 runs (16 atoms, 45 k-points): 42 to 72 s each on 16 vCPUs (Intel Xeon), summing to 2.8 min.", "Together these used 97 vCPU-minutes."]}}